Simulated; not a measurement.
{"step": "Ta(CH3C(CH2)(CH3)N)(N(CH3)2)3* → Ta(N(CH3)2)3* + CH3C(CH2)(CH3)N*", "face": "Al₃Ta(110)", "about": "Part of a network of reactions for the thermal atomic layer deposition of Al3Ta on itself. The slab was cut from the crystal at rev-vdW-DF2's lattice (a = 3.846, c = 8.550 Å), and is 8.1 Å thick, with its lowest 57% of atoms held and Al outermost. In rev-vdW-DF2 it had the lowest surface energy of 23 endings of 9 low-index faces that aren't polar, each in its smallest cell, at chemical potentials midway between those of the film's equilibria with its two neighbouring solids. In rev-vdW-DF2's tests of this slab with Cl, CO and an adatom, a finer k-mesh than the energies' moved an energy of adsorption by up to 0.01 eV (0.7%), a wider cell (where the site was the same) by 0.01 eV (0.6%), and more held layers by 0.04 eV (2.3%), where the percentages are of those energies' mean size.", "method": "Plane-wave PAW DFT in our DFT code. rev-vdW-DF2 made the structures and vibrations, from starts that learned potentials proposed, and r²SCAN+rVV10, optB88-vdW and RPBE are single points on those structures. optB88-vdW is close kin to rev-vdW-DF2, so their agreement shows little, and RPBE has no dispersion, so it binds large fragments too weakly. A star marks what is adsorbed. Each fragment is alone in its cell on a clean face, where a film that grows is crowded and rough. Energies are electronic, with no zero-point energy unless they say so. The slab is Al88Ta24, with its lowest 64 atoms held, in a cell of 1.86 nm² by 27.5 Å, with a dipole correction. Its k-mesh is 2×2 shifted for structures and 3×3 shifted for energies, which are extrapolated from a Gaussian smearing of 0.2 eV. Each energy had a search for lower electronic states. rev-vdW-DF2's also tested for a magnet, and the other methods have spin only where it found one. Wavenumbers are with the slab held still, so by the reduced mass the stretch of a bond to one of its atoms is too low, by up to about half where that atom is much the lighter. Reactants and products are each at their lowest found, and apart, from runs that aren't among those timed here. Atoms count as bonded within 1.22 times the sum of their covalent radii plus 0.1 Å, and hollows of different stacking aren't told apart.", "search": "The learned potential PET-MAD began 18 scans and 40 guesses with the bonds half made, and refined the lowest, which it also tried at 24 other places. Another learned potential climbed from 32 copies of the lowest tops. DFT tried 1 of the lowest paths, and a lower one may exist. Moves between sites and conformers are taken to be faster than the step. One calculator jumped between all these structures, which is the likely cause of any warning on its trajectory's energy.", "known_errors": ["Against 15 barriers of small molecules on Ru, Rh, Ir and NiAl, derived from measurements (three are those of functionals that match molecular beams, one of them RPBE), the mean absolute error was 0.41 eV (46% of the mean size) in rev-vdW-DF2, 0.50 (55%) in r²SCAN+rVV10, 0.35 (39%) in optB88-vdW and 0.16 (18%) in RPBE. On average rev-vdW-DF2 put the 7 from the gas 0.56 eV (77%) too low, the 5 splittings on the surface 0.29 eV (31%) too low and the 3 recombinations 0.28 eV (22%) too high. In rev-vdW-DF2, 29 differences between them of over 0.2 eV (0.87 on average) were 58% off, and 86% had the right sign. So rev-vdW-DF2 missed our pass mark (0.2 eV and 25%, with differences under 50% off and 85% right in sign). RPBE met it. Trends between faces are barely tested. No measured case had a halogen, a precursor or a large ligand, or was on Mo or a silicide.", "In all 26 whole reactions that were checked against tabulated enthalpies (of metal halides, carbonyls and RuO₄), all four methods put the way from the gaseous precursor to the film too far uphill, by a mean 1.6 to 1.9 eV a molecule (47% to 57% of the mean size). Their spread doesn't show this error, and how it's shared among the steps is unknown.", "A random 162 steps were searched again on PET-MAD alone, about three times as hard and from another seed. In rev-vdW-DF2 its top was over 0.1 eV lower (about 14% of a typical barrier) in 24, and that much higher in 11. Only 10 of the lower ones were converged saddles that lead to the products, and those were at most 0.5 eV lower.", "As a test of the program alone, VASP made r²SCAN+rVV10 single points on the same structures for 1099 steps of smaller fragments without spin. Its barriers differed from our DFT code's by a mean 0.004 eV (0.6% of their mean size), and by at most 0.03."], "outcome": "The top is a saddle that was converged on DFT's forces, with a negative curvature along its mode. DFT relaxations from its two sides gave the structures before and after it. Those could stop at 0.05 eV/Å, so either may be a shelf and no true minimum.", "top_above_the_reactants_eV": {"rev-vdW-DF2": 2.18, "r²SCAN+rVV10": 2.36, "optB88-vdW": 2.17, "RPBE": 2.13, "range": "0.23 eV, 10% of their mean size (0.19 eV without RPBE)"}, "reaction_energy_eV": {"rev-vdW-DF2": 0.56, "r²SCAN+rVV10": 0.67, "optB88-vdW": 0.6, "RPBE": 0.43, "range": "0.24 eV, 42% of their mean size (0.11 eV without RPBE)", "signs": "agree"}, "rates": {"about": "By transition-state theory, at kT/h over the highest in free energy of the top and the two sides, with no tunnelling, diffusion or count of equivalent paths. Where two fragments meet, a constant is per site, and is to be multiplied by both coverages. The adsorbate's atoms vibrate harmonically on a rigid slab, with imaginary modes and those under 50 cm⁻¹ raised to that, which understates the entropy of what is loosely bound.", "°C": [200, 300, 400], "forward": {"rev-vdW-DF2_zero_point_change_to_the_top_eV": -0.08, "rev-vdW-DF2_prefactor_over_the_top_at_300_°C_per_s": "1.2e+13", "log10_rate_constant_per_s": {"rev-vdW-DF2": [-9.4, -5.4, -2.6], "r²SCAN+rVV10": [-11.4, -7.0, -4.0], "optB88-vdW": [-9.4, -5.4, -2.6], "RPBE": [-8.9, -5.0, -2.3], "range": [2.5, 2.0, 1.7], "range_without_RPBE": [2.0, 1.6, 1.4]}}, "backward": {"rev-vdW-DF2_zero_point_change_to_the_top_eV": 0.0, "rev-vdW-DF2_prefactor_over_the_top_at_300_°C_per_s": "2.7e+12", "log10_rate_constant_per_s": {"rev-vdW-DF2": [-4.9, -1.8, 0.3], "r²SCAN+rVV10": [-5.6, -2.4, -0.2], "optB88-vdW": [-4.3, -1.4, 0.7], "RPBE": [-5.7, -2.6, -0.3], "range": [1.4, 1.2, 1.0], "range_without_RPBE": [1.3, 1.0, 0.9]}}}, "in_rev-vdW-DF2": {"apart": {"Ta(CH3C(CH2)(CH3)N)(N(CH3)2)3*": "Ta to 4 Al and 1 Ta; C to 1 Al; N to 1 Al (×3)", "Ta(N(CH3)2)3*": "Ta to 4 Al and 1 Ta; N to 1 Al (×2)", "CH3C(CH2)(CH3)N*": "C to 1 Al; N to 2 Al and 1 Ta"}, "along_the_path": {"before": {"eV_against_the_top_on_the_structures_mesh": -2.14, "parting_Ta1–N14_Å": 1.9, "bonded": "Ta to 4 Al and 1 Ta; C to 1 Al; N to 1 Al (×3)"}, "top": {"eV_against_the_top_on_the_structures_mesh": 0.0, "parting_Ta1–N14_Å": 3.13, "bonded": "Ta to 4 Al and 1 Ta; C to 1 Al; N to 2 Al; N to 1 Al (×2)"}, "after": {"eV_against_the_top_on_the_structures_mesh": -0.87, "parting_Ta1–N14_Å": 4.56, "bonded": "Ta to 4 Al and 1 Ta; C to 1 Al (×2); N to 2 Al and 1 Ta; N to 1 Al (×2)"}}, "at_the_top": {"bonds_to_the_slab_Å": {"Ta1–Al(s)": [2.75, 2.87, 3.06, 3.19], "Ta1–Ta(s)": [2.9], "C2–Al(s)": [2.02], "N14–Al(s)": [1.83, 2.09], "N19–Al(s)": [2.01], "N28–Al(s)": [1.99]}, "own_bonds_Å": {"C2–C5": 1.55, "C5–C6": 1.54, "C5–C10": 1.54, "C5–N14": 1.51, "Ta1–N19": 2.21, "C15–N19": 1.49, "N19–C20": 1.47, "Ta1–N28": 2.29, "C24–N28": 1.48, "N28–C29": 1.48, "Ta1–C33": 2.73, "Ta1–N37": 2.0, "C33–N37": 1.46, "N37–C38": 1.44}, "bader_charge_e": -2.92, "bader_charges_e": {"Ta1": 1.22, "C2": -0.61, "C5": 0.33, "C6": 0.03, "C10": 0.01, "N14": -1.73, "C15": 0.29, "N19": -1.34, "C20": 0.27, "C24": 0.29, "N28": -1.35, "C29": 0.29, "C33": 0.3, "N37": -1.09, "C38": 0.35}, "work_function_eV": {"clean": 4.01, "with_it": 3.48}, "d_band_centre_of_the_bonded_atoms_when_clean_eV": 0.47, "largest_move_of_a_slab_atom_Å": 0.49, "wavenumbers_cm-1": "85i 63 67 87 89 94 106 112 124 127 144 162 173 179 180 197 211 215 234 237 254 256 262 271 277 282 288 293 313 325 326 337 358 367 407 431 437 451 474 497 505 510 553 623 770 857 887 890 893 901 920 950 990 1009 1010 1018 1029 1042 1065 1067 1095 1099 1102 1106 1120 1126 1146 1156 1191 1201 1203 1224 1328 1348 1368 1375 1383 1383 1387 1395 1402 1410 1414 1414 1418 1419 1426 1429 1431 1435 1438 1439 1442 1445 1456 1461 1466 2818 2831 2852 2856 2883 2887 2891 2897 2908 2912 2916 2922 2928 2931 2941 2953 2972 2984 2988 2991 2998 3009 3017 3021 3049 3050", "structure_Å": "Ta1 0.00 0.00 1.64; C2 -5.24 0.85 2.37; H3 -5.00 1.84 2.80; H4 -6.25 0.55 2.69; C5 -4.14 -0.19 2.73; C6 -3.50 0.10 4.10; H7 -2.72 -0.64 4.34; H8 -3.06 1.10 4.13; H9 -4.27 0.04 4.88; C10 -4.79 -1.57 2.80; H11 -4.07 -2.38 3.00; H12 -5.30 -1.80 1.86; H13 -5.55 -1.59 3.61; N14 -3.13 -0.04 1.61; C15 0.77 2.86 2.79; H16 0.73 2.65 3.87; H17 1.76 2.58 2.41; H18 0.65 3.95 2.65; N19 -0.31 2.14 2.06; C20 -1.58 2.66 2.59; H21 -1.62 2.52 3.69; H22 -1.67 3.75 2.41; H23 -2.43 2.12 2.14; C24 1.04 -2.85 2.63; H25 1.15 -2.62 3.71; H26 1.94 -2.49 2.11; H27 0.99 -3.96 2.55; N28 -0.18 -2.24 2.07; C29 -1.33 -2.77 2.82; H30 -1.25 -2.53 3.90; H31 -1.39 -3.87 2.73; H32 -2.26 -2.34 2.44; C33 0.46 -0.12 4.32; H34 -0.62 -0.16 4.03; H35 0.67 -1.02 4.93; H36 0.56 0.76 4.98; N37 1.31 -0.01 3.14; C38 2.71 0.10 3.50; H39 2.88 0.94 4.20; H40 3.32 0.28 2.60; H41 3.08 -0.82 3.99; Ta(s) -0.24 -0.14 -1.25; Al(s) 0.00 2.42 0.09; Al(s) -0.41 -2.63 0.13; Al(s) 2.18 0.69 0.11; Al(s) -2.63 -0.96 0.10; Al(s) -4.62 0.86 0.45"}}, "notes": ["Whatever has over nine atoms other than H is in a wider cell than the rest. Each energy is taken against its own cell's clean slab."], "run_times": ["a search for a fragment's poses with the learned potential PET-MAD (153 atoms): 2,507 s on 16 vCPUs (Intel Xeon).", "a search for a step's saddles with the learned potential PET-MAD (153 atoms): 1,645 s on 16 vCPUs (Intel Xeon).", "rev-vdW-DF2 search for a saddle and its ends in our DFT code, with the learned potential PET-MAD choosing the steps (153 atoms): 4,008 s on 16 vCPUs (Intel Xeon).", "rev-vdW-DF2 relaxation of a slab in our DFT code (112 atoms): 74 s on 16 vCPUs (AMD EPYC).", "rev-vdW-DF2 single point on a slab in our DFT code, with a search for lower electronic states, 2 runs (112 atoms): 42 to 577 s each on 16 vCPUs (AMD EPYC).", "r²SCAN+rVV10 single point on a slab in our DFT code, with a search for lower electronic states, 2 runs (112 to 153 atoms): 257 to 414 s each on 16 vCPUs (AMD EPYC, Intel Xeon).", "optB88-vdW single point on a slab in our DFT code, with a search for lower electronic states, 2 runs (112 to 153 atoms): 103 to 150 s each on 16 vCPUs (AMD EPYC, Intel Xeon).", "RPBE single point on a slab in our DFT code, with a search for lower electronic states, 2 runs (112 to 153 atoms): 89 to 132 s each on 16 vCPUs (Intel Xeon).", "searches for saddles and their ends with a learned potential, and not DFT (153 atoms): 35 s on one shared H100.", "a run of our DFT code that needed more memory (153 atoms): 334 s on 16 vCPUs (Intel Xeon).", "rev-vdW-DF2 single point on a slab in our DFT code, with a search for lower electronic states (153 atoms): 259 s on 32 vCPUs (Intel Xeon).", "rev-vdW-DF2 force constants of an adsorbate by finite differences in our DFT code, 7 runs (153 atoms): 993 to 2,287 s each on 16 vCPUs (AMD EPYC, Intel Xeon)."]}